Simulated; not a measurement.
{"conductor": "ZrN (rock salt)", "boundary": "Σ11 (113)[1-10] symmetric tilt boundary", "disorientation_deg": 50.5, "series": ["The resistance of grain boundaries in ZrN (rock salt): symmetric tilt about [1-10]", "The resistance of grain boundaries in ZrN (rock salt): symmetric tilt about [11-2]", "The resistance of grain boundaries in ZrN (rock salt): the misorientation of the (113) twin, on other planes through [1-10]", "The resistance of the Σ11 (113)[1-10] symmetric tilt boundary in cubic conductors"], "method": "Landauer transmission at zero bias between two semi-infinite perfect crystals, from plane-wave PAW DFT in our DFT code, in r²SCAN, PBEsol and LAK (the meta-GGA of Lebeda, Aschebrock and Kümmel), all on one structure. The junction's potential comes from a slab of 72 atoms, with about 15 Å or more of each crystal, k-points that span 57 Å or more, Fermi–Dirac occupations at 300 K and no search for lower electronic states. Each crystal's potential comes from a bulk run of its own. The plane waves fade out smoothly around 510 eV in r²SCAN, 480 eV in PBEsol and 570 eV in LAK. The conductance per area, G, is averaged over the electrons' energies at 300 K, with the atoms at rest, and is summed over 584 inequivalent k-points in r²SCAN, which the program refined. With G₁ and G₂ the perfect crystals' ballistic conductances, the specific resistance is 1/G − (1/G₁ + 1/G₂)/2, a formula that takes the arriving electrons' directions to be randomised. 1 fΩ m² is 10⁻¹⁵ Ω m². In r²SCAN, PBEsol and LAK we left out the program's second self-consistent run, at 300 K and on refined k-points.", "structure_found_by": "The clean boundary is flat, ordered and at 0 K. 1,069 trials on interatomic potentials, ranked by the learned potential PET-MAD, proposed its forms, at the crystal's own composition. r²SCAN relaxed the best in a periodic bicrystal, whose boundaries are about 15 Å apart, and this is the lowest that ended soundly, or the simplest that ties with it. It was then set between two perfect crystals at r²SCAN's lattice, which were held at the offset of that bicrystal's grains, and r²SCAN relaxed the 20 Å between them again, in a slab with about 7 Å or more of each.", "tests": "On 15 ordered grain boundaries in 11 conductors, 25 Å of each crystal in the slab changed the resistance by at most 0.5%. Relaxing a region about 10 Å thicker around each of those boundaries changed its resistance by at most 2%. As a second code, SIESTA with TBtrans repeated 200 of our smaller ordered boundaries in PBEsol, on the same structures and by the same formula. Of those, 95 had a guest, and 183 were drawn at random. It gave no result on 2 more. Our DFT code's whole resistance differed from SIESTA's by a median 1.3%, and by at most 20%.", "lab_check": "We found no usable measurement of the resistance of a boundary or fault in such a compound. On elemental metals' clean boundaries this method missed its lab check, as in earlier studies, since real polycrystals resisted up to several times as much.", "doubts": ["Some of these results are doubtful; see the notes after them."], "results": {"r²SCAN": {"specific_resistance_fOhm_m2": 4.95, "conductance_per_fOhm_m2": 0.171, "perfect_crystal's_ballistic_conductance_per_fOhm_m2": 1.11, "percent_of_channels_reflected": 84.6, "program's_estimate_of_the_k_sum's_error_in_the_conductance_percent": 0.8}, "PBEsol": {"specific_resistance_fOhm_m2": 4.43, "conductance_per_fOhm_m2": 0.1877, "perfect_crystal's_ballistic_conductance_per_fOhm_m2": 1.11, "percent_of_channels_reflected": 83.1, "program's_estimate_of_the_k_sum's_error_in_the_conductance_percent": 0.9}, "LAK": {"specific_resistance_fOhm_m2": 5.24, "conductance_per_fOhm_m2": 0.1629, "perfect_crystal's_ballistic_conductance_per_fOhm_m2": 1.11, "percent_of_channels_reflected": 85.3, "program's_estimate_of_the_k_sum's_error_in_the_conductance_percent": 0.8}}, "range_across_methods_as_percent_of_their_mean": 16.7, "resistivity_that_one_such_boundary_across_a_line_every_10_nm_would_add_uOhm_cm": {"r²SCAN": 49.5, "PBEsol": 44.3, "LAK": 52.4}, "copper_calculated_likewise": {"boundary": "Σ5 (210)[001] symmetric tilt boundary", "specific_resistance_fOhm_m2": {"r²SCAN": 0.142, "PBEsol": 0.14, "LAK": 0.146}, "this_boundary's_over_that": {"r²SCAN": 35, "PBEsol": 32, "LAK": 36}}, "the_boundary": {"about": "In r²SCAN, for the clean boundary in the periodic bicrystal. A bond joins unlike atoms within 2.87 Å. An atom is disturbed if its neighbours lie, as a root mean square, over a tenth of the shortest bond from their places in either grain.", "lattice_constants_A": [4.586, 4.586, 4.586], "energy_J_m2": 2.078, "excess_volume_A3_per_A2": 0.86, "repeat's_area_A2": 17.4, "the_boundary's_plane_is": "no mirror or glide plane", "disturbed_atoms_per_nm2": 45.9, "net_bonds_missing_per_nm2": 22.9, "shortest_distances_A": {"bicrystal": {"N–N": 2.88, "N–Zr": 2.06, "Zr–Zr": 3.12}, "bulk": {"N–N": 3.24, "N–Zr": 2.29, "Zr–Zr": 3.24}}}, "its_electrons": {"method": "r²SCAN", "percent_reflected_at_0.15_eV_below_the_Fermi_level_at_it_and_0.15_eV_above": [86, 85, 82], "least_and_most_Bader_charge_e": {"between_the_crystals": {"N": [-1.99, -1.76], "Zr": [1.49, 2.23]}, "in_the_lower_crystal": {"Zr": 1.98, "N": -1.98}}}, "structure": {"repeat_in_the_plane_A": [[3.2427, 0.0, 0.0], [1.6214, 5.3774, 0.0]], "lower_crystal": {"fills_the_heights_below_A": 4.352, "vectors_A": [[-3.2427, 0.0, 0.0], [1.6214, -5.3774, 0.0], [1.6214, -2.4443, 1.3827]], "atoms_A": [["Zr", 4.053, 2.432, 4.006], ["N", 4.053, 4.387, 7.463]]}, "atoms_between_A": [["N", 2.432, 3.892, 4.71], ["Zr", 4.053, 5.356, 5.387], ["N", 0.811, 1.452, 6.076], ["Zr", 2.432, 2.911, 6.797], ["N", 4.053, 4.393, 7.441], ["Zr", 0.811, 0.468, 8.16], ["N", 2.432, 1.926, 8.88], ["Zr", 4.053, 3.412, 9.501], ["N", 2.432, 4.845, 10.281], ["Zr", 2.432, 0.948, 10.967], ["N", 0.811, 2.402, 11.555], ["Zr", 2.432, 3.781, 12.392], ["N", 4.053, 5.279, 12.936], ["N", 2.432, 2.552, 14.069], ["Zr", 0.811, 1.093, 14.194], ["Zr", 2.432, 3.334, 15.98], ["N", 0.811, 1.944, 16.552], ["Zr", 2.432, 0.498, 17.271], ["N", 2.432, 4.411, 18.04], ["Zr", 4.053, 2.93, 18.66], ["N", 2.432, 1.474, 19.375], ["Zr", 0.811, 0.005, 20.053], ["N", 4.053, 3.912, 20.746], ["Zr", 2.432, 2.461, 21.466], ["N", 0.811, 0.979, 22.128], ["Zr", 4.053, 4.9, 22.847], ["N", 2.432, 3.432, 23.531], ["Zr", 0.811, 1.964, 24.195]], "upper_crystal": {"fills_the_heights_above_A": 24.565, "vectors_A": [[3.2427, 0.0, 0.0], [-1.6214, 5.3774, 0.0], [-1.6214, 2.4443, 1.3827]], "atoms_A": [["Zr", 0.811, 2.946, 18.689], ["N", 0.811, 0.99, 22.145]]}}, "notes_on_the_results": {"doubts": ["In the transmission's longer slab r²SCAN leaves a force of 0.23 eV/Å on a relaxed atom."]}, "run_times": ["r²SCAN relaxation between two leads, in our DFT code (48 atoms): 88 s on 16 vCPUs (Intel Xeon 6975P-C).", "r²SCAN transmission in our DFT code (72 atoms): 951 s on 16 vCPUs (Intel Xeon 6975P-C).", "PBEsol transmission in our DFT code (72 atoms): 655 s on 16 vCPUs (Intel Xeon 6975P-C).", "LAK transmission in our DFT code (72 atoms): 1,890 s on 16 vCPUs (Intel Xeon)."]}